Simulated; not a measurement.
{"series": "Al(N(CH3)2)3* → Al(N(CH3)2)2* + N(CH3)2* on RuAl(100)", "what_changes": "the layer that covers the face", "about": "These values are gathered from the members' own records, and the series may have further members that aren't given here. A pair of members is compared in the methods that have both. The methods disagree on it if two put it in opposite orders, each by more than any stated margin, and it's otherwise too close to tell if one is within that margin. Signs are counted likewise. A percentage is null where the mean size is within the margin. Agreement between methods doesn't show that they're right.", "quantities": [{"quantity": "the top above the free molecule, in eV", "methods_and_checks": ["Plane-wave PAW DFT. rev-vdW-DF2 made the structures and vibrations, from starts that learned potentials proposed, and r²SCAN+rVV10, optB88-vdW and RPBE are single points on those structures. optB88-vdW is close kin to rev-vdW-DF2, so their agreement shows little. RPBE has no dispersion, so it binds large fragments too weakly, to the slab and to each other. A star marks what is adsorbed. Energies are electronic, with no zero-point energy unless they say so. PET-MAD ran with D3 dispersion. A covered cell keeps its whole layer, and no barrier to getting through that is counted. Against 15 barriers of small molecules on Ru, Rh, Ir and NiAl, derived from measurements (three are those of functionals that match molecular beams, one of them RPBE), the mean absolute error was 0.41 eV (46% of the mean size) in rev-vdW-DF2, 0.50 (55%) in r²SCAN+rVV10, 0.35 (39%) in optB88-vdW and 0.16 (18%) in RPBE. On average rev-vdW-DF2 put the 7 from the gas 0.56 eV (77%) too low, the 5 splittings on the surface 0.29 eV (31%) too low and the 3 recombinations 0.28 eV (22%) too high. In rev-vdW-DF2, 29 differences between them of over 0.2 eV (0.87 on average) were 58% off, and 86% had the right sign. So rev-vdW-DF2 missed our pass mark (0.2 eV and 25%, with differences under 50% off and 85% right in sign). RPBE met it. Trends between faces are barely tested. No measured case had a halogen, a precursor or a large ligand, or was on Mo or a silicide. That check is of clean faces. Among spectators only two values were checked, water's binding among O on Ru and CO's barrier to burning among O on Rh (with 0.44 of a layer, against the measured 0.5), and the mean absolute error was 0.18 eV (20% of the mean size) in rev-vdW-DF2, 0.33 (37%) in r²SCAN+rVV10, 0.18 (21%) in optB88-vdW and 0.27 (30%) in RPBE. These are too few for a pass."], "members": [{"member": "none", "rev-vdW-DF2": -2.16, "r²SCAN+rVV10": -2.19, "optB88-vdW": -2.27, "RPBE": -0.51}, {"member": "(EtCp)*, 3 in the cell, or 1.9 a nm² (EtCp is ethylcyclopentadienyl, C7H9)", "note": "Its own record lists doubts. ", "rev-vdW-DF2": -1.36, "r²SCAN+rVV10": -1.32, "optB88-vdW": -1.63, "RPBE": 1.53}, {"member": "Me-amd*, 3 in the cell, or 1.9 a nm² (Me-amd is N,N'-dimethylacetamidinate, C4H9N2)", "rev-vdW-DF2": -1.8, "r²SCAN+rVV10": -1.83, "optB88-vdW": -2.04, "RPBE": 0.9}, {"member": "PF3*, 3 in the cell, or 1.9 a nm²", "note": "On the lowest proposed path DFT couldn't converge this step's saddle, so the barrier is only an estimate, which may be too high or too low.", "rev-vdW-DF2": -1.97, "r²SCAN+rVV10": -1.82, "optB88-vdW": -2.19, "RPBE": -0.2}, {"member": "acac*, 3 in the cell, or 1.9 a nm² (acac is acetylacetonate, C5H7O2)", "note": "Its own record lists doubts. ", "rev-vdW-DF2": -1.81, "r²SCAN+rVV10": -1.87, "optB88-vdW": -2.06, "RPBE": 1.01}, {"member": "chd*, 3 in the cell, or 1.9 a nm² (chd is 1,3-cyclohexadiene, C6H8)", "note": "Its own record lists doubts. ", "rev-vdW-DF2": -0.63, "r²SCAN+rVV10": -0.62, "optB88-vdW": -0.92, "RPBE": 1.81}, {"member": "dmbd*, 3 in the cell, or 1.9 a nm² (dmbd is 2,3-dimethylbutadiene, C6H10)", "note": "Its own record lists doubts. ", "rev-vdW-DF2": 0.77, "r²SCAN+rVV10": 0.75, "optB88-vdW": 0.61, "RPBE": 3.64}, {"member": "tmm*, 3 in the cell, or 1.9 a nm² (tmm is trimethylenemethane, C4H6)", "rev-vdW-DF2": -1.6, "r²SCAN+rVV10": -1.74, "optB88-vdW": -1.76, "RPBE": 0.87}, {"member": "(Cp)*, 4 in the cell, or 2.5 a nm² (Cp is cyclopentadienyl, C5H5)", "note": "Its own record lists doubts.", "optB88-vdW": -0.29, "RPBE": 2.22}, {"member": "N(CH3)2*, 5 in the cell, or 3.1 a nm²", "note": "Its own record lists doubts. ", "rev-vdW-DF2": -1.47, "r²SCAN+rVV10": -1.65, "optB88-vdW": -1.65, "RPBE": 1.59}, {"member": "Cl*, 8 in the cell, or 5.0 a nm²", "note": "Its own record lists doubts. ", "rev-vdW-DF2": -1.94, "r²SCAN+rVV10": -2.15, "optB88-vdW": -2.13, "RPBE": 0.69}, {"member": "F*, 18 in the cell, or 11.2 a nm²", "note": "Its own record lists doubts. ", "rev-vdW-DF2": -2.06, "r²SCAN+rVV10": -2.06, "optB88-vdW": -2.22, "RPBE": -0.25}, {"member": "Al*, 24 in the cell, or 14.9 a nm²", "note": "Its own record lists doubts.", "rev-vdW-DF2": -1.49, "r²SCAN+rVV10": -1.73, "optB88-vdW": -1.53, "RPBE": 0.06}, {"member": "O*, 26 in the cell, or 16.1 a nm²", "note": "On the lowest proposed path DFT couldn't converge this step's saddle, so the barrier is only an estimate, which may be too high or too low. Its own record lists doubts. ", "rev-vdW-DF2": -2.44, "r²SCAN+rVV10": -2.87, "optB88-vdW": -2.68, "RPBE": -0.44}, {"member": "Ru*, 36 in the cell, or 22.3 a nm²", "note": "Its own record lists doubts.", "rev-vdW-DF2": -3.82, "r²SCAN+rVV10": -4.1, "optB88-vdW": -3.75, "RPBE": -1.36}]}]}